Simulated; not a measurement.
{"formula": "TmRh3C", "space_group": "Pm-3m", "property": "Bader charges", "method": {"name": "r²SCAN, with Bader's analysis of the density", "program": "our DFT code", "known_error": "In our tests on ten compounds of lanthanides with 4f in the core, our DFT code's charge on the lanthanide was 0.03 to 0.08 e higher than VASP's, and no other element's differed by more."}, "notes": ["A Bader charge is not an oxidation state: in a salt it's usually smaller, and in an alloy it also counts how the atoms share the space.", "Our own script averages the atoms' charges, and gives any maximum of the density on a bond between two like atoms of a non-metal or metalloid to those atoms.", "Electrons between the atoms, as in an electride, count as an atom's unless the density has a maximum there.", "The remaining notes are on the crystal's structure and ground state.", "Tm is calculated as trivalent, with its 4f electrons held in the core, so their moment and levels are left out. Its PAW file is pslibrary's, regenerated with an added f projector that was set by agreement with VASP."], "structure": {"cell": {"a": 4.122}, "sites": [["Tm", "1a", 0, 0, 0], ["Rh", "3c", 0, 0.5, 0.5], ["C", "1b", 0.5, 0.5, 0.5]], "relaxed_in": "r²SCAN", "starting_structure": "a calculated one from the Materials Project"}, "values": {"mean_charges_e": {"Tm": 1.67, "Rh": -0.3, "C": -0.78}, "mean_basin_volumes_Å3": {"Tm": 13.3, "Rh": 16.4, "C": 7.5}}, "ground_state": {"method": "r²SCAN", "program": "our DFT code", "energy_above_hull_meV_per_atom": 30, "magnetic_order_without_4f_moments": "none"}, "run_times": {"this_property": ["Our DFT code, r²SCAN single point with Bader charges (5 atoms, 1,372 k-points): 10 s on 4 vCPUs (AMD EPYC)."]}}